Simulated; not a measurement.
{"formula": "Ag2HgHF6", "space_group": "Pc", "property": "magnetic ground state among collinear orders", "method": {"name": "r²SCAN", "program": "dft", "known_error": "On insulators without a U in our tests, it told rightly whether a magnet has a net moment or is an antiferromagnet in 124 of 135, missed measured ordered moments by 0.4 μB on average, and gave an order to 9 of 22 that really have none. Its competing phases and elements may have used any of our builds. Put on one zero, their energies agreed within 0.13 meV per atom in nine of ten, but about one magnetic run in fifty ended in another state."}, "notes": ["The moments are spins alone, and a site's is that within a sphere whose radius is about 0.4 of its atom's shortest bond.", "A label such as Ag2 counts that element's sites, in the structure's order.", "The values with spin–orbit coupling rest on a further run, with no atom moved and the spins started along c. All the others leave it out."], "caution": "Some of these results are doubtful; see the notes after them.", "values": {"magnetic_order": "ferromagnetic", "kind_of_order_is_decided_in_this_method": true, "net_moment_μB_per_formula_unit": 1.0, "magnetisation_T": 0.08, "site_moments_μB": {"Ag2": 0.46, "Ag1": 0.16, "F5": 0.06, "F4": 0.1, "F1": 0.12, "F3": 0.05}, "with_spin_orbit": {"sizes_of_spin_moments_μB": {"Ag": {"from": 0.15, "to": 0.45}}, "net_spin_moment_μB_per_formula_unit": 0.98}, "without_it_on_the_same_k_points": {"sizes_of_spin_moments_μB": {"Ag": {"from": 0.16, "to": 0.46}}, "net_spin_moment_μB_per_formula_unit": 1.0}, "list_of_orders_from_another_structure_or_filling": [{"order": "parallel spins", "energy_meV_per_magnetic_atom": 0}, {"order": "spins opposed in none of the Ag–Ag pairs at 3.89 Å, all at 3.91 Å, none at 4.17 Å and all at 6.32 Å", "energy_meV_per_magnetic_atom": 4.8}, {"order": "spins opposed in none of the Ag–Ag pairs at 3.89 Å, none at 3.91 Å, all at 4.17 Å and none at 6.32 Å", "energy_meV_per_magnetic_atom": 4.9}, {"order": "spins opposed in none of the Ag–Ag pairs at 3.89 Å, all at 3.91 Å, all at 4.17 Å and all at 6.32 Å", "energy_meV_per_magnetic_atom": 6.7}, {"order": "spins opposed in all of the Ag–Ag pairs at 3.89 Å, none at 3.91 Å, none at 4.17 Å and all at 6.32 Å", "energy_meV_per_magnetic_atom": 113}]}, "structure": {"cell": {"a": 6.116, "b": 4.538, "c": 11.862, "beta": 117.76}, "sites": [["Ag", "2a", 0, 0.2095, 0], ["Ag", "2a", 0.3508, 0.2649, 0.3723], ["Hg", "2a", 0.6672, 0.2713, 0.1896], ["H", "2a", 0.1582, 0.2617, 0.6905], ["F", "2a", 0.0313, 0.4666, 0.3641], ["F", "2a", 0.0564, 0.0788, 0.6842], ["F", "2a", 0.2949, 0.4969, 0.7021], ["F", "2a", 0.3578, 0.0117, 0.5237], ["F", "2a", 0.645, 0.0558, 0.3425], ["F", "2a", 0.7052, 0.4508, 0.0389]], "relaxed_in": "r²SCAN", "starting_structure": "a calculated one from the Alexandria database"}, "ground_state": {"method": "r²SCAN", "program": "dft", "energy_above_hull_meV_per_atom": 65}, "notes_on_the_results": {"notes": ["By their coarse meshes of k-points, the list's energies can be several meV off.", "The runs in the list of orders had another structure, spin state or filling of the orbitals than the ground state, so their energies don't measure the coupling of its spins.", "The crystal's relaxation began in space group P2_1/c with 20 atoms in the primitive cell, and didn't keep that symmetry.", "This is the lowest state found from 15 collinear starts. The list's distances and energies, per magnetic atom, are from rougher runs with fewer k-points, on the structure to which parallel spins first relaxed. With the two compared states relaxed and with the full k-points, the best other state (spins opposed in all of the pairs at 6.32 Å) lies 1.9 meV per magnetic atom higher. The list leaves out further states. The atoms that count as magnetic here are half of the Ag.", "Parallel spins end 23 meV per magnetic atom lower from a later start than from their first one, which may come from another structure, other moments or another filling of the orbitals.", "Without a U, the gap in r²SCAN of a compound with moments on an open d shell can be several times too narrow."]}}